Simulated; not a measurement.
{"series": "Xe in amorphous films", "what_changes": "the film", "about": "These values are gathered from the members' own records, and the series may have further members that aren't given here. A pair of members is compared in the methods that have both. The methods disagree on it if two put it in opposite orders, each by more than any stated margin, and it's otherwise too close to tell if one is within that margin. Signs are counted likewise. A percentage is null where the mean size is within the margin. Agreement between methods doesn't show that they're right.", "quantities": [{"quantity": "the energy of solution at the lowest site, above the free gas, in eV", "methods_and_checks": ["Plane-wave PAW DFT in VASP 6.6.1, at Γ, as medians over up to five periodic amorphous cells of about 100 to 150 atoms, each with one whole, neutral molecule or atom of the gas. The cells were quenched by a learned potential, or built by bond switching with an assumed chemistry, and then relaxed by DFT. A learned potential proposed the sites and paths, with N₂ standing in for O₂ and NO, and r²SCAN+rVV10 converged those that decide. The other methods are single points at its structures, and r²SCAN alone lacks long-range dispersion. There is no zero-point or thermal term. Only the whole gas is followed. One that reacts with a film may be held more tightly, or pass through in another form, which these values leave out. r²SCAN+rVV10's medians, with zero-point energy, were compared with measurements by marks that were set beforehand. For He, Ne, H₂, O₂, Ar and N₂ in plain, melt-quenched amorphous SiO₂ they're 0.07 eV from silica glass's heats of solution on average, and five bind too strongly. That passes the mark of 0.1 eV, but is 64% of their mean size, so it shows little more than that they're small. SiO₂ of ordinary density that was built by bond switching does the same. No other member was checked."], "members": [{"member": "amorphous GeSe₂", "note": "In 5 of 5 cells, r²SCAN+rVV10 gives -0.15, -0.27, -0.30, -0.09 and -0.17. Doubts: the film settled round the gas.", "r²SCAN+rVV10": -0.17, "rev-vdW-DF2": -0.19}, {"member": "amorphous GeS₂", "note": "In 5 of 5 cells, r²SCAN+rVV10 gives -0.13, -0.17, -0.01, -0.38 and -0.43.", "r²SCAN+rVV10": -0.17, "r²SCAN": 0.19}, {"member": "amorphous SiBCN with 8% H", "note": "In 5 of 5 cells, r²SCAN+rVV10 gives -0.18, -0.23, -0.55, 0.28 and -0.53. Doubts: the film settled round the gas.", "r²SCAN+rVV10": -0.23, "rev-vdW-DF2": -0.19, "PBE0-D3(BJ)": -0.34, "r²SCAN": 0.22}, {"member": "amorphous SiOCN with 11% H", "note": "In 5 of 5 cells, r²SCAN+rVV10 gives -0.20, -0.36, -0.40, -0.40 and -0.45.", "rev-vdW-DF2": -0.38, "r²SCAN": -0.03}, {"member": "amorphous SiO₂", "note": "In 5 of 5 cells, r²SCAN+rVV10 gives -0.17, -0.46, -0.31, -0.38 and -0.04.", "r²SCAN+rVV10": -0.31, "rev-vdW-DF2": -0.22, "PBE0-D3(BJ)": -0.32, "r²SCAN": 0.06}, {"member": "amorphous SiO₂ of low density", "note": "In 5 of 5 cells, r²SCAN+rVV10 gives -0.40, -0.37, -0.35, -0.32 and -0.33.", "r²SCAN+rVV10": -0.35, "rev-vdW-DF2": -0.33, "r²SCAN": -0.1}, {"member": "amorphous SiO₂ of ordinary density, built by bond switching", "note": "In 5 of 5 cells, r²SCAN+rVV10 gives -0.27, -0.35, 0.04, -0.39 and -0.25.", "r²SCAN+rVV10": -0.27, "rev-vdW-DF2": -0.21, "PBE0-D3(BJ)": -0.3, "r²SCAN": 0.08}, {"member": "amorphous SiO₂ with one OH group to six Si", "note": "In 5 of 5 cells, r²SCAN+rVV10 gives -0.29, -0.43, -0.12, -0.41 and -0.09.", "r²SCAN+rVV10": -0.29, "PBE0-D3(BJ)": -0.32, "r²SCAN": 0.05}, {"member": "amorphous Si₄O₅N₂", "note": "In 5 of 5 cells, r²SCAN+rVV10 gives -0.19, 0.25, -0.20, 0.57 and 0.38.", "r²SCAN+rVV10": 0.25, "rev-vdW-DF2": 0.38}, {"member": "amorphous TiSi₂O₆", "note": "In 5 of 5 cells, r²SCAN+rVV10 gives -0.20, -0.25, 0.48, -0.25 and -0.34. Doubts: the film settled round the gas.", "r²SCAN+rVV10": -0.25, "rev-vdW-DF2": -0.14, "PBE0-D3(BJ)": -0.23, "r²SCAN": 0.14}, {"member": "amorphous silicon oxycarbide with 9% C and no H", "note": "In 5 of 5 cells, r²SCAN+rVV10 gives -0.43, -0.39, -0.39, -0.42 and -0.42.", "PBE0-D3(BJ)": -0.46, "r²SCAN": -0.07}, {"member": "amorphous sp²-bonded BN", "note": "In 5 of 5 cells, r²SCAN+rVV10 gives -0.16, 0.78, -0.14, -0.45 and 0.36.", "r²SCAN+rVV10": -0.14, "rev-vdW-DF2": -0.12, "PBE0-D3(BJ)": -0.14, "r²SCAN": 0.34}, {"member": "borophosphosilicate glass with three B and two P to 14 Si", "note": "In 5 of 5 cells, r²SCAN+rVV10 gives -0.02, -0.26, -0.13, -0.16 and -0.13.", "r²SCAN+rVV10": -0.13, "rev-vdW-DF2": -0.04, "PBE0-D3(BJ)": -0.13}, {"member": "densified amorphous SiO₂", "note": "In 5 of 5 cells, r²SCAN+rVV10 gives 1.15, -0.02, 0.77, 0.15 and 0.69.", "r²SCAN": 1.14}, {"member": "fluorosilicate glass (SiOF) with 7% F", "note": "In 5 of 5 cells, r²SCAN+rVV10 gives -0.30, -0.24, -0.28, -0.34 and -0.37.", "r²SCAN+rVV10": -0.3, "rev-vdW-DF2": -0.23, "PBE0-D3(BJ)": -0.29, "r²SCAN": 0.06}, {"member": "hydrogenated amorphous carbon (a-C:H) with 36% H", "note": "In 5 of 5 cells, r²SCAN+rVV10 gives 0.51, -0.22, -0.36, 1.17 and -0.46.", "r²SCAN+rVV10": -0.22, "rev-vdW-DF2": -0.17, "PBE0-D3(BJ)": -0.25, "r²SCAN": 0.21}, {"member": "hydrogenated amorphous silicon carbide (SiC:H) with 42% H", "note": "In 5 of 5 cells, r²SCAN+rVV10 gives 0.66, 1.14, 0.10, -0.39 and 0.60.", "r²SCAN+rVV10": 0.6, "rev-vdW-DF2": 0.66, "PBE0-D3(BJ)": 0.38, "r²SCAN": 1.0}, {"member": "hydrogenated amorphous silicon carbonitride (SiCN:H) with 21% H", "note": "In 5 of 5 cells, r²SCAN+rVV10 gives 0.94, 0.30, -0.37, -0.20 and -0.20. Doubts: the film settled round the gas.", "r²SCAN+rVV10": -0.2, "PBE0-D3(BJ)": -0.35, "r²SCAN": 0.23}, {"member": "hydrogenated amorphous silicon carbonitride (SiCN:H) with 39% H", "note": "In 5 of 5 cells, r²SCAN+rVV10 gives -0.35, -0.23, 0.21, -0.07 and -0.39.", "r²SCAN+rVV10": -0.23, "PBE0-D3(BJ)": -0.3, "r²SCAN": 0.12}, {"member": "hydrogenated amorphous silicon nitride (SiN:H) with 20% H", "note": "In 5 of 5 cells, r²SCAN+rVV10 gives 0.96, 0.78, 1.34, -0.49 and -0.50. Doubts: the film settled round the gas.", "rev-vdW-DF2": 0.84}, {"member": "hydrogenated amorphous silicon, with 10% H", "note": "In 5 of 5 cells, r²SCAN+rVV10 gives 0.41, 1.45, -0.20, 0.63 and -0.02.", "rev-vdW-DF2": 0.37, "PBE0-D3(BJ)": 0.16}, {"member": "organosilicate glass (SiCOH) with CH₂ as a quarter of its bridges", "note": "In 5 of 5 cells, r²SCAN+rVV10 gives -0.37, -0.20, -0.39, -0.33 and -0.40.", "r²SCAN+rVV10": -0.37, "rev-vdW-DF2": -0.38, "r²SCAN": -0.1}, {"member": "organosilicate glass (SiCOH) with one methyl group to each Si", "note": "In 5 of 5 cells, r²SCAN+rVV10 gives -0.15, -0.13, -0.28, -0.21 and -0.18.", "rev-vdW-DF2": -0.1, "PBE0-D3(BJ)": -0.19}, {"member": "organosilicate glass (SiCOH) with one methyl group to three Si", "note": "In 5 of 5 cells, r²SCAN+rVV10 gives -0.23, -0.26, -0.35, -0.40 and -0.28.", "PBE0-D3(BJ)": -0.31, "r²SCAN": 0.03}, {"member": "organosilicate glass (SiCOH) with two methyl groups to three Si", "note": "In 5 of 5 cells, r²SCAN+rVV10 gives -0.07, -0.22, -0.26, -0.29 and -0.21.", "r²SCAN+rVV10": -0.22, "PBE0-D3(BJ)": -0.25, "r²SCAN": 0.1}, {"member": "phosphosilicate glass with one P to eight Si", "note": "In 5 of 5 cells, r²SCAN+rVV10 gives -0.19, -0.34, -0.30, 0.29 and -0.10. Doubts: the film settled round the gas.", "r²SCAN+rVV10": -0.19, "rev-vdW-DF2": -0.11, "PBE0-D3(BJ)": -0.19, "r²SCAN": 0.19}, {"member": "porous organosilicate glass (SiCOH) with two methyl groups to three Si", "note": "In 5 of 5 cells, r²SCAN+rVV10 gives -0.26, -0.32, -0.25, -0.25 and -0.30.", "r²SCAN+rVV10": -0.26, "rev-vdW-DF2": -0.26, "PBE0-D3(BJ)": -0.31, "r²SCAN": -0.06}]}, {"quantity": "the barrier to permeation, which is the highest energy on the lowest endless path minus the free gas's, in eV", "methods_and_checks": ["Plane-wave PAW DFT in VASP 6.6.1, at Γ, as medians over up to five periodic amorphous cells of about 100 to 150 atoms, each with one whole, neutral molecule or atom of the gas. The cells were quenched by a learned potential, or built by bond switching with an assumed chemistry, and then relaxed by DFT. A learned potential proposed the sites and paths, with N₂ standing in for O₂ and NO, and r²SCAN+rVV10 converged those that decide. The other methods are single points at its structures, and r²SCAN alone lacks long-range dispersion. There is no zero-point or thermal term. Only the whole gas is followed. One that reacts with a film may be held more tightly, or pass through in another form, which these values leave out. r²SCAN+rVV10's medians, with zero-point energy, were compared with measurements by marks that were set beforehand. Plain, melt-quenched amorphous SiO₂ passes, against silica glass. For He, Ne, H₂, O₂, Ar and N₂ the barriers to diffusion are off by 0.11 eV (14%) on average, and the permeabilities, at 200 to 1,000 °C, by a factor of 5. With Kr too, the permeabilities' activation energies are off by 0.16 eV (19%). Ar's barriers are too high, and O₂'s and N₂'s too low. SiO₂ of ordinary density that was built by bond switching is too open: its permeabilities are about 30 times too high, and their activation energies just miss their mark of 25%. A looser set of four barriers to diffusion, whose real films may differ from these cells, is off by 44%, and misses its mark of 35%. He's in amorphous ZrSiO₄ is within 1%, and water's is too low by under 10% in SiO₂ and by about a quarter in porous SiCOH, but H₂'s in hydrogenated carbon is six times too high. Against membranes that probably have pores or defects, with no mark, the activation energies of He and H₂ in SiC:H are six to eight times too high, and in the most methylated SiCOH, He's is about 20% too high and CO₂'s a third of the measured one. So a deposited film may pass a gas far more easily than these cells do. No other member was checked."], "members": [{"member": "amorphous GeSe₂", "note": "Doubts: a relaxation failed; the film settled round the gas.", "rev-vdW-DF2": 1.21, "r²SCAN": 1.61}, {"member": "amorphous GeS₂", "note": "In 5 of 5 cells, r²SCAN+rVV10 gives 1.20, 0.90, 0.82, 0.52 and 0.90. Doubts: a cell's value is only a lower bound.", "rev-vdW-DF2": 0.86, "PBE0-D3(BJ)": 0.68, "r²SCAN": 1.27}, {"member": "amorphous SiBCN with 8% H", "note": "In 5 of 5 cells, r²SCAN+rVV10 gives 3.33, 1.93, 3.34, 6.15 and 3.08. Doubts: the film settled round the gas; a relaxation failed; a relaxation is unfinished; a cell's highest top wasn't reached; a cell's value may be too low.", "r²SCAN+rVV10": 3.33, "rev-vdW-DF2": 3.34, "PBE0-D3(BJ)": 2.97, "r²SCAN": 3.76}, {"member": "amorphous SiOCN with 11% H", "r²SCAN+rVV10": 2.4, "rev-vdW-DF2": 2.5, "PBE0-D3(BJ)": 2.13, "r²SCAN": 2.78}, {"member": "amorphous SiO₂", "note": "In 5 of 5 cells, r²SCAN+rVV10 gives 2.71, 2.40, 2.44, 0.70 and 2.65.", "r²SCAN+rVV10": 2.44, "rev-vdW-DF2": 2.51, "PBE0-D3(BJ)": 2.34, "r²SCAN": 2.82}, {"member": "amorphous SiO₂ of low density", "note": "In 5 of 5 cells, r²SCAN+rVV10 gives 0.40, 0.23, 0.43, 1.60 and 0.28.", "PBE0-D3(BJ)": 0.36, "r²SCAN": 0.73}, {"member": "amorphous SiO₂ of ordinary density, built by bond switching", "r²SCAN+rVV10": 2.48, "rev-vdW-DF2": 2.48, "PBE0-D3(BJ)": 2.44, "r²SCAN": 2.88}, {"member": "amorphous SiO₂ with one OH group to six Si", "r²SCAN+rVV10": 1.79, "rev-vdW-DF2": 1.85, "PBE0-D3(BJ)": 1.91, "r²SCAN": 2.22}, {"member": "amorphous Si₄O₅N₂", "note": "In 5 of 5 cells, r²SCAN+rVV10 gives 4.58, 4.99, 4.02, 5.43 and 2.74.", "r²SCAN+rVV10": 4.58, "rev-vdW-DF2": 4.33, "PBE0-D3(BJ)": 4.44, "r²SCAN": 5.03}, {"member": "amorphous TiSi₂O₆", "note": "In 5 of 5 cells, r²SCAN+rVV10 gives 3.21, 2.25, 2.90, 2.71 and 2.59. Doubts: the film settled round the gas.", "r²SCAN+rVV10": 2.71, "rev-vdW-DF2": 2.71, "PBE0-D3(BJ)": 2.67, "r²SCAN": 3.13}, {"member": "amorphous silicon oxycarbide with 9% C and no H", "note": "In 5 of 5 cells, r²SCAN+rVV10 gives 5.79, 0.33, 1.50, 2.65 and 2.05.", "r²SCAN+rVV10": 2.05, "rev-vdW-DF2": 2.15, "PBE0-D3(BJ)": 1.89, "r²SCAN": 2.42}, {"member": "amorphous sp²-bonded BN", "note": "In 5 of 5 cells, r²SCAN+rVV10 gives 6.48, 4.32, 4.78, 7.59 and 3.39.", "r²SCAN+rVV10": 4.78, "rev-vdW-DF2": 4.63, "PBE0-D3(BJ)": 4.28, "r²SCAN": 5.23}, {"member": "borophosphosilicate glass with three B and two P to 14 Si", "note": "In 5 of 5 cells, r²SCAN+rVV10 gives 2.41, 2.95, 3.45, 1.97 and 1.55. Doubts: a lower path may have been missed; the film settled round the gas.", "r²SCAN+rVV10": 2.41, "rev-vdW-DF2": 2.33, "PBE0-D3(BJ)": 2.46, "r²SCAN": 2.84}, {"member": "densified amorphous SiO₂", "note": "In 5 of 5 cells, r²SCAN+rVV10 gives 5.51, 3.15, 4.49, 4.09 and 4.57.", "r²SCAN+rVV10": 4.49, "rev-vdW-DF2": 4.39, "PBE0-D3(BJ)": 4.43, "r²SCAN": 4.95}, {"member": "fluorosilicate glass (SiOF) with 7% F", "r²SCAN+rVV10": 1.42, "rev-vdW-DF2": 1.49, "PBE0-D3(BJ)": 1.47, "r²SCAN": 1.82}, {"member": "hydrogenated amorphous carbon (a-C:H) with 36% H", "note": "In 5 of 5 cells, r²SCAN+rVV10 gives 4.52, 3.36, 9.14, 4.22 and 3.67. Doubts: the gas is partly an ion.", "r²SCAN+rVV10": 4.22, "rev-vdW-DF2": 4.16, "PBE0-D3(BJ)": 4.03, "r²SCAN": 4.68}, {"member": "hydrogenated amorphous silicon carbide (SiC:H) with 42% H", "note": "In 5 of 5 cells, r²SCAN+rVV10 gives 4.33, 4.42, 2.16, 3.67 and 2.96.", "r²SCAN+rVV10": 3.67, "rev-vdW-DF2": 3.58, "PBE0-D3(BJ)": 3.33, "r²SCAN": 4.07}, {"member": "hydrogenated amorphous silicon carbonitride (SiCN:H) with 21% H", "note": "In 5 of 5 cells, r²SCAN+rVV10 gives 4.79, 7.48, 3.91, 4.49 and 1.62. Doubts: the film settled round the gas; a lower path may have been missed.", "r²SCAN+rVV10": 4.49, "rev-vdW-DF2": 4.54, "PBE0-D3(BJ)": 4.2, "r²SCAN": 4.9}, {"member": "hydrogenated amorphous silicon carbonitride (SiCN:H) with 39% H", "note": "In 5 of 5 cells, r²SCAN+rVV10 gives 0.50, 1.46, 1.52, 1.43 and 3.11.", "r²SCAN+rVV10": 1.46, "rev-vdW-DF2": 1.55, "r²SCAN": 1.8}, {"member": "hydrogenated amorphous silicon nitride (SiN:H) with 20% H", "note": "In 5 of 5 cells, r²SCAN+rVV10 gives 5.30, 6.35, 5.93, 6.82 and 3.21. Doubts: the film settled round the gas.", "r²SCAN+rVV10": 5.93, "rev-vdW-DF2": 5.63, "PBE0-D3(BJ)": 5.4, "r²SCAN": 6.42}, {"member": "hydrogenated amorphous silicon, with 10% H", "note": "In 5 of 5 cells, r²SCAN+rVV10 gives 6.34, 4.63, 6.40, 3.22 and 6.20. Doubts: a relaxation failed; a cell's highest top wasn't reached; another electronic state may be lower; a lower path may have been missed; a cell's value may be too low.", "r²SCAN+rVV10": 6.2, "rev-vdW-DF2": 5.71, "PBE0-D3(BJ)": 5.73, "r²SCAN": 6.58}, {"member": "organosilicate glass (SiCOH) with CH₂ as a quarter of its bridges", "r²SCAN+rVV10": 1.41, "rev-vdW-DF2": 1.56, "PBE0-D3(BJ)": 1.37, "r²SCAN": 1.81}, {"member": "organosilicate glass (SiCOH) with one methyl group to each Si", "note": "In 5 of 5 cells, r²SCAN+rVV10 gives 0.42, 0.96, 0.44, 0.24 and 0.39. Doubts: a lower path may have been missed; a relaxation failed; a cell's value may be too low.", "rev-vdW-DF2": 0.55, "r²SCAN": 0.75}, {"member": "organosilicate glass (SiCOH) with one methyl group to three Si", "PBE0-D3(BJ)": 0.87, "r²SCAN": 1.22}, {"member": "organosilicate glass (SiCOH) with two methyl groups to three Si", "note": "In 5 of 5 cells, r²SCAN+rVV10 gives 0.92, 0.41, 0.41, 0.15 and 0.48. Doubts: a cell's value may be too low; a lower path may have been missed.", "r²SCAN": 0.76}, {"member": "phosphosilicate glass with one P to eight Si", "note": "In 5 of 5 cells, r²SCAN+rVV10 gives 2.65, 2.00, 2.33, 2.31 and 2.00. Doubts: a lower path may have been missed; the film settled round the gas.", "r²SCAN+rVV10": 2.31, "rev-vdW-DF2": 2.35, "PBE0-D3(BJ)": 2.23, "r²SCAN": 2.73}, {"member": "porous organosilicate glass (SiCOH) with two methyl groups to three Si", "note": "In 5 of 5 cells, r²SCAN+rVV10 gives -0.04, -0.07, -0.15, -0.11 and -0.07. Doubts: a lower path may have been missed; a cell's value may be too low.", "r²SCAN+rVV10": -0.07, "rev-vdW-DF2": -0.05, "PBE0-D3(BJ)": -0.13, "r²SCAN": 0.1}]}, {"quantity": "the barrier to diffusion, which is the highest energy on the lowest endless path minus the lowest site's, in eV", "methods_and_checks": ["Plane-wave PAW DFT in VASP 6.6.1, at Γ, as medians over up to five periodic amorphous cells of about 100 to 150 atoms, each with one whole, neutral molecule or atom of the gas. The cells were quenched by a learned potential, or built by bond switching with an assumed chemistry, and then relaxed by DFT. A learned potential proposed the sites and paths, with N₂ standing in for O₂ and NO, and r²SCAN+rVV10 converged those that decide. The other methods are single points at its structures, and r²SCAN alone lacks long-range dispersion. There is no zero-point or thermal term. Only the whole gas is followed. One that reacts with a film may be held more tightly, or pass through in another form, which these values leave out. r²SCAN+rVV10's medians, with zero-point energy, were compared with measurements by marks that were set beforehand. Plain, melt-quenched amorphous SiO₂ passes, against silica glass. For He, Ne, H₂, O₂, Ar and N₂ the barriers to diffusion are off by 0.11 eV (14%) on average, and the permeabilities, at 200 to 1,000 °C, by a factor of 5. With Kr too, the permeabilities' activation energies are off by 0.16 eV (19%). Ar's barriers are too high, and O₂'s and N₂'s too low. SiO₂ of ordinary density that was built by bond switching is too open: its permeabilities are about 30 times too high, and their activation energies just miss their mark of 25%. A looser set of four barriers to diffusion, whose real films may differ from these cells, is off by 44%, and misses its mark of 35%. He's in amorphous ZrSiO₄ is within 1%, and water's is too low by under 10% in SiO₂ and by about a quarter in porous SiCOH, but H₂'s in hydrogenated carbon is six times too high. Against membranes that probably have pores or defects, with no mark, the activation energies of He and H₂ in SiC:H are six to eight times too high, and in the most methylated SiCOH, He's is about 20% too high and CO₂'s a third of the measured one. So a deposited film may pass a gas far more easily than these cells do. No other member was checked."], "members": [{"member": "amorphous GeSe₂", "note": "Doubts: a relaxation failed; the film settled round the gas.", "r²SCAN+rVV10": 1.33, "rev-vdW-DF2": 1.3, "r²SCAN": 1.33}, {"member": "amorphous GeS₂", "note": "Doubts: a cell's value is only a lower bound.", "rev-vdW-DF2": 1.03}, {"member": "amorphous SiBCN with 8% H", "note": "In 5 of 5 cells, r²SCAN+rVV10 gives 3.51, 2.16, 3.89, 5.87 and 3.61. Doubts: the film settled round the gas; a relaxation failed; a relaxation is unfinished; a cell's highest top wasn't reached; a cell's value may be too low.", "r²SCAN+rVV10": 3.61, "rev-vdW-DF2": 3.52, "PBE0-D3(BJ)": 3.31, "r²SCAN": 3.7}, {"member": "amorphous SiOCN with 11% H", "note": "In 5 of 5 cells, r²SCAN+rVV10 gives 1.71, 2.76, 2.99, 1.47 and 5.16.", "r²SCAN+rVV10": 2.76, "rev-vdW-DF2": 2.84, "PBE0-D3(BJ)": 2.56, "r²SCAN": 2.79}, {"member": "amorphous SiO₂", "r²SCAN+rVV10": 2.74, "rev-vdW-DF2": 2.73, "PBE0-D3(BJ)": 2.66, "r²SCAN": 2.76}, {"member": "amorphous SiO₂ of low density", "note": "In 5 of 5 cells, r²SCAN+rVV10 gives 0.80, 0.59, 0.78, 1.92 and 0.61.", "r²SCAN": 0.84}, {"member": "amorphous SiO₂ of ordinary density, built by bond switching", "note": "In 5 of 5 cells, r²SCAN+rVV10 gives 1.56, 3.57, 2.47, 2.65 and 2.72.", "r²SCAN+rVV10": 2.65, "rev-vdW-DF2": 2.62, "PBE0-D3(BJ)": 2.66, "r²SCAN": 2.75}, {"member": "amorphous SiO₂ with one OH group to six Si", "note": "In 5 of 5 cells, r²SCAN+rVV10 gives 3.27, 1.61, 2.65, 2.21 and 1.44.", "r²SCAN+rVV10": 2.21, "rev-vdW-DF2": 2.22, "PBE0-D3(BJ)": 2.36, "r²SCAN": 2.31}, {"member": "amorphous Si₄O₅N₂", "note": "In 5 of 5 cells, r²SCAN+rVV10 gives 4.77, 4.73, 4.22, 4.86 and 2.36.", "r²SCAN+rVV10": 4.73, "rev-vdW-DF2": 4.44, "PBE0-D3(BJ)": 4.47, "r²SCAN": 4.75}, {"member": "amorphous TiSi₂O₆", "note": "In 5 of 5 cells, r²SCAN+rVV10 gives 3.41, 2.50, 2.42, 2.96 and 2.93. Doubts: the film settled round the gas.", "r²SCAN+rVV10": 2.93, "rev-vdW-DF2": 2.85, "PBE0-D3(BJ)": 2.91, "r²SCAN": 2.95}, {"member": "amorphous silicon oxycarbide with 9% C and no H", "note": "In 5 of 5 cells, r²SCAN+rVV10 gives 6.22, 0.72, 1.89, 3.07 and 2.47.", "r²SCAN+rVV10": 2.47, "rev-vdW-DF2": 2.55, "PBE0-D3(BJ)": 2.36, "r²SCAN": 2.49}, {"member": "amorphous sp²-bonded BN", "note": "In 5 of 5 cells, r²SCAN+rVV10 gives 6.64, 3.55, 4.93, 8.04 and 3.04.", "r²SCAN+rVV10": 4.93, "rev-vdW-DF2": 4.74, "PBE0-D3(BJ)": 4.43, "r²SCAN": 4.89}, {"member": "borophosphosilicate glass with three B and two P to 14 Si", "note": "In 5 of 5 cells, r²SCAN+rVV10 gives 2.43, 3.21, 3.58, 2.14 and 1.69. Doubts: a lower path may have been missed; the film settled round the gas.", "r²SCAN+rVV10": 2.43, "rev-vdW-DF2": 2.28, "PBE0-D3(BJ)": 2.49, "r²SCAN": 2.47}, {"member": "densified amorphous SiO₂", "note": "In 5 of 5 cells, r²SCAN+rVV10 gives 4.36, 3.17, 3.71, 3.94 and 3.88.", "r²SCAN+rVV10": 3.88, "rev-vdW-DF2": 3.58, "PBE0-D3(BJ)": 3.84, "r²SCAN": 3.91}, {"member": "fluorosilicate glass (SiOF) with 7% F", "r²SCAN+rVV10": 1.66, "rev-vdW-DF2": 1.68, "PBE0-D3(BJ)": 1.69, "r²SCAN": 1.7}, {"member": "hydrogenated amorphous carbon (a-C:H) with 36% H", "note": "In 5 of 5 cells, r²SCAN+rVV10 gives 4.01, 3.58, 9.50, 3.05 and 4.13. Doubts: the gas is partly an ion.", "r²SCAN+rVV10": 4.01, "rev-vdW-DF2": 3.81, "PBE0-D3(BJ)": 3.95, "r²SCAN": 4.02}, {"member": "hydrogenated amorphous silicon carbide (SiC:H) with 42% H", "note": "In 5 of 5 cells, r²SCAN+rVV10 gives 3.67, 3.28, 2.06, 4.07 and 2.36.", "r²SCAN+rVV10": 3.28, "rev-vdW-DF2": 3.07, "PBE0-D3(BJ)": 3.09, "r²SCAN": 3.29}, {"member": "hydrogenated amorphous silicon carbonitride (SiCN:H) with 21% H", "note": "In 5 of 5 cells, r²SCAN+rVV10 gives 3.85, 7.18, 4.28, 4.69 and 1.82. Doubts: the film settled round the gas; a lower path may have been missed.", "r²SCAN+rVV10": 4.28, "rev-vdW-DF2": 4.23, "PBE0-D3(BJ)": 3.79, "r²SCAN": 4.29}, {"member": "hydrogenated amorphous silicon carbonitride (SiCN:H) with 39% H", "note": "In 5 of 5 cells, r²SCAN+rVV10 gives 0.85, 1.69, 1.31, 1.50 and 3.50.", "r²SCAN+rVV10": 1.5, "rev-vdW-DF2": 1.41, "PBE0-D3(BJ)": 1.4, "r²SCAN": 1.52}, {"member": "hydrogenated amorphous silicon nitride (SiN:H) with 20% H", "note": "In 5 of 5 cells, r²SCAN+rVV10 gives 4.34, 5.58, 4.58, 7.31 and 3.71. Doubts: the film settled round the gas.", "r²SCAN+rVV10": 4.58, "rev-vdW-DF2": 4.2, "PBE0-D3(BJ)": 4.37, "r²SCAN": 4.62}, {"member": "hydrogenated amorphous silicon, with 10% H", "note": "In 5 of 5 cells, r²SCAN+rVV10 gives 5.92, 3.19, 6.59, 2.60 and 6.22. Doubts: a relaxation failed; a cell's highest top wasn't reached; another electronic state may be lower; a lower path may have been missed; a cell's value may be too low.", "r²SCAN+rVV10": 5.92, "rev-vdW-DF2": 5.55, "PBE0-D3(BJ)": 5.73, "r²SCAN": 5.89}, {"member": "organosilicate glass (SiCOH) with CH₂ as a quarter of its bridges", "r²SCAN+rVV10": 1.61, "rev-vdW-DF2": 1.7, "PBE0-D3(BJ)": 1.62, "r²SCAN": 1.66}, {"member": "organosilicate glass (SiCOH) with one methyl group to each Si", "note": "In 5 of 5 cells, r²SCAN+rVV10 gives 0.57, 1.10, 0.72, 0.45 and 0.58. Doubts: a lower path may have been missed; a relaxation failed; a cell's value may be too low.", "PBE0-D3(BJ)": 0.55}, {"member": "organosilicate glass (SiCOH) with one methyl group to three Si", "rev-vdW-DF2": 1.3, "PBE0-D3(BJ)": 1.32, "r²SCAN": 1.33}, {"member": "organosilicate glass (SiCOH) with two methyl groups to three Si", "note": "In 5 of 5 cells, r²SCAN+rVV10 gives 0.98, 0.64, 0.67, 0.44 and 0.69. Doubts: a cell's value may be too low; a lower path may have been missed.", "PBE0-D3(BJ)": 0.68}, {"member": "phosphosilicate glass with one P to eight Si", "note": "In 5 of 5 cells, r²SCAN+rVV10 gives 2.84, 2.34, 2.63, 2.03 and 2.10. Doubts: a lower path may have been missed; the film settled round the gas.", "r²SCAN+rVV10": 2.34, "rev-vdW-DF2": 2.4, "PBE0-D3(BJ)": 2.32, "r²SCAN": 2.39}, {"member": "porous organosilicate glass (SiCOH) with two methyl groups to three Si", "note": "In 5 of 5 cells, r²SCAN+rVV10 gives 0.22, 0.25, 0.09, 0.14 and 0.24. Doubts: a lower path may have been missed; a cell's value may be too low.", "r²SCAN+rVV10": 0.22, "rev-vdW-DF2": 0.25, "PBE0-D3(BJ)": 0.21, "r²SCAN": 0.2}]}]}